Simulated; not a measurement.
{"material": "amorphous SiO₂/largely crystalline HfO₂ with an oxide layer of 50% Al and 50% Ti, at 3.6×10¹⁴ cations/cm²", "family": "thinner and thicker dipole layers between amorphous silica and largely crystalline hafnia", "design": {"dopant": "Al", "codopant": "Ti", "share": 50, "cations": 4}, "added_cations_1e14_per_cm2": {"Al": 1.81, "Ti": 1.81}, "method": "Learned potentials made this structure. NEP89 quenched the two films, and PET-MAD relaxed them, and then, with every mass set to 25 u, melted the middle of the stack at 5000 K, held it at 3200 K for 4.5 ps, cooled it to 1400 K in 9 ps and then to 100 K, and relaxed it. r²SCAN at 500 eV (PAW, Γ point, dipole correction) then relaxed it for up to 12 steps, towards 0.12 eV/Å. Atoms tagged 0 stayed where the potentials put them, and those tagged 2 moved as one body. The undoped stacks' and crystalline oxides' values were calculated beforehand in the DFT code, with the same PAW files. A threshold shift is the vacuum step of a blank, which is the same stack with a layer of HfO₂, less this stack's. The blank's layer has as many cations as this one. What HSE06 adds to the blank is taken from a blank with eight. No cell was tested for whether bonds still join the silica to the hafnia.", "check_against_measurements": "At this dose the method failed its check. With La, Al and Y, mean shifts from the blank were 0.165 V off, where predicting no shift gives 0.166, though the three came out in the measured order. From the stack with no layer, which wasn't the check's zero, they were 0.05 V off. The measured values were interpolated or scaled from other doses, and the other elements and quantities are unchecked at this one. Measured with Al alone, in other stacks: +40 mV for each 10¹⁴/cm² (Suarez-Segovia et al., IEEE Electron Device Letters), and +0.12 V for 0.56 nm of its oxide (Zheng et al., IEEE Transactions on Electron Devices, 2022). Measured with Ti alone, in other stacks: about +0.25 V for 1 nm of its oxide (Maeng et al., Applied Physics Letters 96, 082905, 2010).", "limits": "There is no silicon channel, gate metal or fixed charge, and the layer was put at the interface by hand. The potentials have no explicit long-range electrostatics. PET-MAD's energies favour large dipoles more than r²SCAN's do, so it probably exaggerates differences between layers. The slab's free faces can set its gap. The melt's height is fixed by an assumed volume for each oxide, which the added thickness mostly repeats.", "note": "This is one small glass. Its step scatters from glass to glass by 0.6 to 1.2 V, depending on the layer, so only the mean of many is a prediction. A state's shares are as the DFT code divides it among the atoms, and another division would give other shares.", "zero_of_the_shifts": "The blank only adds HfO₂ to HfO₂, which should shift nothing, yet its vacuum step lies 0.21 ± 0.05 V from that of the stack with no layer, for an unknown cause. So the zero of these shifts is unsure by about that much, and those from the blank were mostly more negative than the measured ones.", "threshold_shift_of_all_cells_V": {"mean": 0.027, "standard_error": 0.071, "cells": 127, "mean_from_the_stack_with_no_layer": 0.244}, "r2SCAN": {"vacuum_step_hafnia_less_silica_eV": -0.355, "slab_gap_eV": 3.17, "highest_filled_state_shares": {"Si": 0.0, "O": 0.95, "Hf": 0.05, "Al": 0.0, "Ti": 0.0}, "lowest_empty_state_shares": {"Si": 0.02, "O": 0.2, "Hf": 0.02, "Al": 0.0, "Ti": 0.76}, "threshold_shift_V": -0.144, "largest_force_left_eV_per_angstrom": 0.076, "dopants": {"Al": {"effective_coordination_number": 3.94, "oxygen_bond_angstrom": 1.781, "share_of_its_oxygens_on_Si": 0.29, "share_of_its_oxygens_on_Hf": 0.71}, "Ti": {"effective_coordination_number": 4.41, "oxygen_bond_angstrom": 1.896, "share_of_its_oxygens_on_Si": 0.67, "share_of_its_oxygens_on_Hf": 0.44}}, "Si_O_Si_bridges": 40, "oxygens_on_one_Si": 16, "O_O_bonds": 0}, "structure_from_the_learned_potentials": {"cell_angstrom": [10.5, 10.5, 29.0], "elements": "Si O O Si Si Si Si O O Si Si O Si O O O O O O Si O O Si O O O O Si O Si O Si O O O O O O Si O O O Si O Si O Si Si O Si O Si Si O O Si O O O O O O O Si O Si O O O O O O O O O O Hf O O O O O O Hf Hf O Hf Hf Hf Hf O Hf O O Hf Hf Hf O O O O O O Hf Hf O O O O O O O Hf O O Hf O O O O O Hf O Hf O O O O O O O Hf O Hf O Hf Hf O O O Hf O Hf Hf O Al Al O O O O Ti O Ti O", "tags": "11100111110010101000110110011010100010101011100001110010100110110111010111121121121111111211121121112122112111212211122121112212122112112111221111111111111", "positions_angstrom": [[7.6, 2.692, 14.452], [4.369, 4.388, 10.892], [3.308, 8.385, 12.607], [3.596, 3.694, 6.872], [5.059, 10.08, 8.692], [8.745, 4.465, 12.06], [0.278, 7.06, 15.027], [9.256, 9.931, 12.782], [8.454, 3.748, 13.509], [1.7, 8.501, 12.927], [6.963, 6.134, 8.459], [6.933, 4.547, 8.75], [9.824, 9.421, 11.32], [4.485, 0.013, 5.481], [4.001, 5.334, 18.85], [4.47, 0.942, 7.996], [4.104, 9.932, 15.074], [0.477, 1.61, 8.139], [4.698, 9.013, 7.544], [1.615, 8.083, 7.331], [2.085, 5.633, 11.2], [10.381, 5.902, 9.574], [4.222, 6.594, 6.825], [9.192, 7.632, 15.207], [7.988, 3.566, 10.987], [10.227, 4.294, 7.481], [6.672, 10.283, 8.858], [3.774, 0.498, 11.228], [3.162, 1.895, 14.138], [5.058, 1.201, 6.478], [4.036, 5.395, 13.227], [3.952, 9.093, 6.08], [9.99, 10.419, 10.015], [4.401, 7.62, 5.544], [2.312, 8.982, 6.121], [0.42, 6.954, 7.258], [1.044, 7.124, 13.619], [8.428, 6.353, 7.757], [4.408, 3.151, 9.853], [5.656, 6.439, 7.567], [0.801, 8.771, 11.606], [4.059, 3.789, 8.419], [2.046, 1.962, 12.923], [3.596, 1.887, 10.404], [7.242, 3.249, 9.624], [4.502, 2.638, 6.028], [7.608, 0.792, 7.959], [0.862, 3.185, 7.956], [8.03, 2.126, 8.831], [7.508, 7.305, 11.272], [1.48, 9.572, 14.108], [0.812, 4.907, 10.47], [9.959, 5.845, 7.997], [2.048, 3.235, 6.856], [8.724, 8.297, 10.909], [10.395, 0.1, 8.393], [6.834, 6.924, 9.851], [1.39, 3.783, 9.383], [3.802, 5.15, 6.223], [4.237, 9.897, 10.091], [2.298, 0.658, 11.972], [8.996, 0.065, 7.53], [10.367, 5.516, 15.39], [3.235, 4.753, 11.975], [0.916, 9.347, 8.132], [5.08, 5.826, 14.417], [5.872, 2.515, 9.946], [7.014, 6.702, 16.918], [6.688, 1.162, 6.643], [10.318, 4.404, 11.669], [2.917, 7.122, 7.739], [8.171, 5.988, 12.003], [4.008, 0.178, 19.662], [9.016, 4.907, 17.499], [9.375, 2.256, 18.808], [6.77, 0.361, 23.519], [8.126, 5.664, 15.658], [8.338, 1.308, 14.787], [8.7, 6.138, 21.878], [1.05, 7.908, 16.203], [2.101, 3.463, 16.228], [9.964, 4.097, 21.137], [6.286, 7.986, 12.146], [5.7, 8.614, 16.236], [8.568, 9.871, 14.641], [7.578, 9.162, 16.972], [3.52, 0.706, 17.854], [5.809, 6.361, 18.675], [0.244, 2.524, 20.277], [5.298, 5.938, 22.388], [10.334, 2.532, 16.555], [5.587, 2.345, 20.438], [4.562, 7.441, 17.467], [3.61, 9.529, 22.346], [6.905, 10.202, 18.718], [10.396, 6.072, 20.481], [7.636, 7.716, 21.172], [2.877, 9.33, 17.279], [6.073, 2.309, 14.066], [4.85, 7.445, 14.64], [6.682, 4.939, 23.362], [1.242, 3.899, 19.006], [0.402, 7.638, 21.642], [5.53, 9.98, 22.328], [2.452, 7.488, 18.027], [6.548, 8.348, 19.478], [7.444, 2.804, 21.429], [6.258, 6.178, 20.653], [6.48, 4.423, 18.578], [3.144, 7.83, 19.84], [2.022, 2.601, 21.263], [3.95, 2.739, 18.994], [2.774, 0.672, 21.091], [6.096, 8.008, 22.498], [8.998, 10.155, 18.827], [9.602, 8.331, 17.63], [6.657, 1.778, 18.67], [6.415, 0.393, 20.711], [4.656, 4.224, 21.365], [9.87, 9.982, 16.302], [3.544, 6.669, 22.89], [2.972, 4.227, 20.282], [1.763, 0.761, 16.359], [10.483, 0.821, 17.694], [8.579, 9.395, 21.79], [9.923, 0.929, 21.234], [5.336, 10.227, 17.43], [8.935, 2.525, 23.468], [9.128, 7.661, 19.68], [1.871, 5.764, 20.856], [4.49, 1.415, 21.915], [0.607, 4.647, 17.222], [6.588, 9.445, 14.461], [8.212, 1.053, 22.349], [1.472, 1.083, 19.11], [10.231, 9.418, 20.56], [8.336, 4.18, 22.563], [7.542, 3.578, 15.856], [0.423, 6.476, 18.43], [2.372, 5.688, 17.007], [2.494, 7.796, 21.646], [1.489, 9.728, 21.394], [7.856, 3.26, 17.852], [3.766, 4.091, 17.128], [4.809, 0.189, 12.486], [1.193, 2.194, 15.439], [2.24, 9.639, 15.648], [0.648, 9.066, 18.631], [2.385, 3.411, 12.304], [6.694, 5.706, 14.272], [0.702, 2.003, 13.782], [4.689, 1.262, 14.744], [4.41, 2.017, 16.43], [5.032, 8.862, 13.165], [4.776, 4.929, 15.728]]}, "structure_after_r2SCAN": {"cell_angstrom": [10.5, 10.5, 29.0], "elements": "Si O O Si Si Si Si O O Si Si O Si O O O O O O Si O O Si O O O O Si O Si O Si O O O O O O Si O O O Si O Si O Si Si O Si O Si Si O O Si O O O O O O O Si O Si O O O O O O O O O O Hf O O O O O O Hf Hf O Hf Hf Hf Hf O Hf O O Hf Hf Hf O O O O O O Hf Hf O O O O O O O Hf O O Hf O O O O O Hf O Hf O O O O O O O Hf O Hf O Hf Hf O O O Hf O Hf Hf O Al Al O O O O Ti O Ti O", "tags": "11100111110010101000110110011010100010101011100001110010100110110111010111121121121111111211121121112122112111212211122121112212122112112111221111111111111", "positions_angstrom": [[7.543, 2.828, 14.346], [4.415, 4.46, 10.858], [3.312, 8.485, 12.453], [3.596, 3.694, 6.872], [5.059, 10.08, 8.692], [8.8, 4.559, 12.008], [0.249, 7.198, 14.86], [9.263, 10.017, 12.725], [8.449, 3.879, 13.456], [1.714, 8.593, 12.791], [6.963, 6.134, 8.459], [6.933, 4.547, 8.75], [9.81, 9.489, 11.276], [4.485, 0.013, 5.481], [3.972, 5.5, 18.64], [4.47, 0.942, 7.996], [4.087, 10.059, 14.93], [0.477, 1.61, 8.139], [4.698, 9.013, 7.544], [1.615, 8.083, 7.331], [2.12, 5.727, 11.09], [10.367, 5.905, 9.567], [4.222, 6.594, 6.825], [9.168, 7.78, 15.023], [8.11, 3.621, 10.925], [10.227, 4.294, 7.481], [6.672, 10.283, 8.858], [3.741, 0.556, 11.156], [3.095, 1.969, 13.984], [5.058, 1.201, 6.478], [3.998, 5.499, 13.157], [3.952, 9.093, 6.08], [9.976, 10.494, 9.993], [4.401, 7.62, 5.544], [2.312, 8.982, 6.121], [0.42, 6.954, 7.258], [1.076, 7.221, 13.489], [8.428, 6.353, 7.757], [4.455, 3.199, 9.852], [5.656, 6.439, 7.567], [0.786, 8.826, 11.49], [4.059, 3.789, 8.419], [1.998, 2.046, 12.754], [3.607, 1.94, 10.337], [7.276, 3.265, 9.63], [4.502, 2.638, 6.028], [7.608, 0.792, 7.959], [0.862, 3.185, 7.956], [8.03, 2.126, 8.831], [7.519, 7.368, 11.218], [1.494, 9.683, 13.95], [0.839, 4.941, 10.447], [9.959, 5.845, 7.997], [2.048, 3.235, 6.856], [8.703, 8.384, 10.846], [10.395, 0.1, 8.393], [6.822, 6.947, 9.827], [1.39, 3.783, 9.383], [3.802, 5.15, 6.223], [4.218, 9.914, 10.074], [2.236, 0.724, 11.825], [8.996, 0.065, 7.53], [10.323, 5.657, 15.202], [3.244, 4.846, 11.888], [0.916, 9.347, 8.132], [5.069, 5.96, 14.299], [5.91, 2.557, 10.023], [6.985, 6.881, 16.731], [6.688, 1.162, 6.643], [10.385, 4.496, 11.695], [2.917, 7.122, 7.739], [8.223, 6.075, 11.938], [4.012, 0.368, 19.47], [8.989, 5.072, 17.308], [9.37, 2.433, 18.61], [6.753, 0.548, 23.313], [8.101, 5.809, 15.493], [8.266, 1.444, 14.705], [8.683, 6.325, 21.672], [1.0, 8.039, 16.054], [2.073, 3.644, 15.963], [9.947, 4.284, 20.931], [6.288, 8.059, 12.061], [5.705, 8.757, 16.08], [8.524, 10.004, 14.568], [7.603, 9.355, 16.74], [3.531, 0.849, 17.654], [5.774, 6.521, 18.488], [0.232, 2.712, 20.084], [5.281, 6.125, 22.182], [10.324, 2.697, 16.35], [5.566, 2.538, 20.232], [4.53, 7.613, 17.277], [3.594, 9.716, 22.14], [6.91, 10.382, 18.524], [10.373, 6.262, 20.291], [7.62, 7.903, 20.966], [2.847, 9.484, 17.114], [6.039, 2.456, 13.883], [4.837, 7.58, 14.495], [6.665, 5.126, 23.156], [1.254, 4.049, 18.784], [0.385, 7.826, 21.436], [5.513, 10.167, 22.122], [2.452, 7.628, 17.846], [6.545, 8.53, 19.253], [7.427, 2.991, 21.223], [6.231, 6.376, 20.451], [6.499, 4.598, 18.478], [3.168, 7.994, 19.65], [2.005, 2.788, 21.057], [3.934, 2.913, 18.79], [2.757, 0.86, 20.885], [6.079, 8.195, 22.292], [9.003, 10.336, 18.623], [9.628, 8.477, 17.454], [6.638, 1.946, 18.466], [6.399, 0.58, 20.505], [4.639, 4.412, 21.159], [9.906, 10.136, 16.122], [3.527, 6.856, 22.684], [2.95, 4.413, 20.091], [1.756, 0.932, 16.184], [10.486, 0.991, 17.513], [8.562, 9.582, 21.584], [9.906, 1.116, 21.028], [5.344, 10.384, 17.245], [8.918, 2.712, 23.262], [9.106, 7.838, 19.478], [1.854, 5.951, 20.65], [4.474, 1.602, 21.709], [0.582, 4.79, 17.016], [6.542, 9.577, 14.294], [8.195, 1.24, 22.143], [1.449, 1.247, 18.931], [10.218, 9.61, 20.369], [8.32, 4.367, 22.357], [7.443, 3.724, 15.733], [0.399, 6.628, 18.242], [2.342, 5.836, 16.804], [2.477, 7.983, 21.44], [1.472, 9.915, 21.188], [7.833, 3.43, 17.701], [3.708, 4.223, 16.939], [4.77, 0.315, 12.422], [1.175, 2.343, 15.234], [2.231, 9.805, 15.485], [0.652, 9.218, 18.464], [2.384, 3.499, 12.168], [6.669, 5.832, 14.102], [0.646, 2.109, 13.594], [4.663, 1.373, 14.541], [4.386, 2.16, 16.225], [5.03, 8.958, 13.038], [4.804, 5.105, 15.642]]}, "run_times": ["melt and quench of 2 cells with the learned potential PET-MAD, 64 runs (155 atoms): 1,878 to 4,129 s each on 4 vCPUs (AMD EPYC, Intel Xeon).", "r²SCAN relaxation, 128 runs (155 atoms): 105 to 705 s each on 16 vCPUs (AMD EPYC, Intel Xeon).", "HSE06 single point, 4 runs (155 atoms): 358 to 824 s each on 16 vCPUs (AMD EPYC, Intel Xeon)."]}